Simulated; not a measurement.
{"formula": "Sc3Pt2Au", "space_group": "P4/mmm", "property": "Mössbauer parameters", "of": {"nucleus": "197Au"}, "method": {"name": "r²SCAN", "program": "dft", "known_error": "Those of linear gold(I) were 11 to 38% too small, and those of square-planar gold(III) up to 1.9 mm/s off, most of all where the measured one is near zero."}, "notes": ["Spin–orbit coupling is left out, which can move the gradients at and beside Pt and Au. In our tests it moved some heavy elements' by next to nothing, and Bi's in Bi₂Se₃ by over half.", "The line was fitted to shifts from −1.47 to +2.45 mm/s, so one outside that range may be further off."], "structure": {"cell": {"a": 3.296, "c": 10.082}, "sites": [["Sc", "1a", 0, 0, 0], ["Sc", "2g", 0, 0, 0.3236], ["Pt", "2h", 0.5, 0.5, 0.1621], ["Au", "1d", 0.5, 0.5, 0.5]], "relaxed_in": "r²SCAN", "starting_structure": "a calculated one from the Alexandria database"}, "values": {"sites": {"Au": {"isomer_shift_mm_per_s": null, "quadrupole_splitting_mm_per_s": 0.24, "Vzz_1e21_V_per_m2": 2.24, "asymmetry": 0, "Vzz_axis": "along c"}}}, "ground_state": {"method": "r²SCAN", "program": "dft", "energy_above_hull_meV_per_atom": 7, "magnetic_order": "none"}, "notes_on_the_results": {"notes": ["The parameters are for atoms at rest. Velocities are for the γ ray of 77.3 keV. The splitting has the sign of eQVzz, for the ground level's tabulated quadrupole moment Q of +547 mb (Stone, IAEA, INDC(NDS)-0833, 2021).", "At Au the isomer shift comes out as +5.64 mm/s.", "By Löwdin's projections in the DFT code, Au's d orbitals hold 9.61 electrons, and dxy + dx²−y² − (dxz + dyz)/2 − dz² is 0.00, with z along the axis of Vzz. These counts move charge from anions to cations, so they compare only between sites with like neighbours, and to about 0.03 electron. A positive imbalance makes Vzz more positive, but uneven p orbitals, which aren't counted, often outweigh it.", "The isomer shift is against a source in Pt, from the density at the nucleus by a straight line that is fitted to the measured shifts of 12 sites. It misses those by nearly a fifth of their range, so the shift isn't given as a value."]}, "run_times": {"this_property": ["r²SCAN single point with electric field gradients (6 atoms, 3,528 k-points): 18 s on 4 vCPUs (AMD EPYC).", "r²SCAN single point with electric field gradients on a coarser k-mesh as a check (6 atoms, 1,800 k-points): 38 s on 4 vCPUs (Intel Xeon).", "r²SCAN single point (6 atoms, 768 k-points): 14 s on 4 vCPUs (AMD EPYC).", "Together these used 4.7 vCPU-minutes."]}}